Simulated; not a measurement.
{"formula": "C15H18N2O2", "space_group": "P-1", "property": "relaxed structure and formation energy", "method": {"name": "r²SCAN+rVV10", "program": "dft", "known_error": "On molecular and organic crystals with hydrogen in our tests, none with a Hubbard U, it put 14 formation energies 0.1 eV per atom below their measured enthalpies, and made volumes 5% too small, on average. Its competing phases and elements may have used any of our builds. Put on one zero, their energies agreed within 0.13 meV per atom in nine of ten, but about one magnetic run in fifty ended in another state."}, "notes": ["The hull is built from a list of measured and predicted phases of these elements, in the same method. Most of those were relaxed by a learned potential and then loosely by DFT, which in a few left the potential's cell as it was.", "The formation energy leaves out zero-point energy, which matters with so much hydrogen, and in our tests those of compounds rich in N–H bonds lay 0.06 to 0.19 eV per atom below their measured enthalpies.", "The cohesive energy is relative to free atoms, and not to free molecules.", "An organic compound can lie far above the hull and still keep, since its bonds change only over high barriers.", "The groups are judged by their atoms' distances, and leave out bonds to metals.", "A label such as C1 counts that element's sites, in the structure's order.", "The formation energy is relative to graphite, H₂ molecules, O₂ molecules and N₂ molecules.", "Our list of phases has no other structure of this formula, so none was compared.", "In a crystal of molecules, the gap in r²SCAN+rVV10 was typically 35 to 45% narrower than by G₀W₀ in our tests."], "structure": {"cell": {"a": 8.253, "b": 9.291, "c": 9.169, "alpha": 84.91, "beta": 70.34, "gamma": 78.77}, "sites": [["C", "2i", 0.029, 0.1933, 0.0079], ["C", "2i", 0.0167, 0.6299, 0.1906], ["C", "2i", 0.0664, 0.747, 0.0889], ["C", "2i", 0.126, 0.5574, 0.2872], ["C", "2i", 0.1316, 0.4229, 0.8051], ["C", "2i", 0.1464, 0.6522, 0.4058], ["C", "2i", 0.175, 0.2496, 1.0041], ["C", "2i", 0.2287, 0.3645, 0.902], ["C", "2i", 0.2906, 0.9198, 0.6389], ["C", "2i", 0.3688, 1.0136, 0.6963], ["C", "2i", 0.3855, 0.4266, 0.8956], ["C", "2i", 0.3838, 0.1801, 0.3279], ["C", "2i", 0.3835, 0.9358, 0.2286], ["C", "2i", 0.4638, 0.2688, 0.3822], ["C", "2i", 0.4694, 0.0352, 0.2869], ["H", "2i", 0.01, 0.897, 0.9129], ["H", "2i", 0.0716, 0.4634, 0.3522], ["H", "2i", 0.0822, 0.0686, 0.6183], ["H", "2i", 0.0949, 0.8892, 0.5624], ["H", "2i", 0.1711, 0.513, 0.7252], ["H", "2i", 0.181, 0.7904, 0.0848], ["H", "2i", 0.2488, 0.2031, 0.0803], ["H", "2i", 0.2577, 0.512, 0.2129], ["H", "2i", 0.2429, 0.9744, 0.26], ["H", "2i", 0.2531, 0.2195, 0.3241], ["H", "2i", 0.3004, 0.1249, 0.7233], ["H", "2i", 0.3235, 0.7113, 0.5529], ["H", "2i", 0.3471, 0.5417, 0.9286], ["H", "2i", 0.405, 0.3807, 0.4179], ["H", "2i", 0.4373, 0.9302, 0.1021], ["H", "2i", 0.4512, 0.3665, 0.9738], ["H", "2i", 0.4069, 0.824, 0.2741], ["H", "2i", 0.4798, 0.4235, 0.7783], ["O", "2i", 0.0378, 0.7674, 0.4505], ["O", "2i", 0.2729, 0.6039, 0.4556], ["N", "2i", 0.1361, 0.9599, 0.617], ["N", "2i", 0.3768, 0.7807, 0.6041]], "relaxed_in": "r²SCAN+rVV10", "before_relaxation": {"source": "a measured one from the Crystallography Open Database", "space_group": "P-1", "cell": {"a": 8.325, "b": 9.506, "c": 9.591, "alpha": 85.53, "beta": 70.88, "gamma": 78.86}, "sites": [["C", "2i", 0.016, 0.2072, 0.0021], ["C", "2i", 0.0178, 0.634, 0.1958], ["C", "2i", 0.0721, 0.7404, 0.0953], ["C", "2i", 0.12, 0.5656, 0.295], ["C", "2i", 0.1275, 0.4154, 0.8021], ["C", "2i", 0.1443, 0.6601, 0.4029], ["C", "2i", 0.16, 0.261, 0.9989], ["C", "2i", 0.2182, 0.3647, 0.8985], ["C", "2i", 0.29, 0.9114, 0.635], ["C", "2i", 0.3665, 0.9982, 0.6964], ["C", "2i", 0.3749, 0.4245, 0.8939], ["C", "2i", 0.3877, 0.1872, 0.339], ["C", "2i", 0.3904, 0.9565, 0.2255], ["C", "2i", 0.4648, 0.2693, 0.3962], ["C", "2i", 0.474, 0.0491, 0.2899], ["H", "2i", 0.0213, 0.8644, 0.9299], ["H", "2i", 0.064, 0.4889, 0.3508], ["H", "2i", 0.0774, 0.0362, 0.6441], ["H", "2i", 0.0941, 0.8946, 0.5794], ["H", "2i", 0.1663, 0.4857, 0.7329], ["H", "2i", 0.1688, 0.777, 0.0931], ["H", "2i", 0.218, 0.2261, 0.0659], ["H", "2i", 0.2335, 0.5216, 0.2328], ["H", "2i", 0.268, 0.9735, 0.2754], ["H", "2i", 0.2782, 0.2217, 0.332], ["H", "2i", 0.3077, 0.0894, 0.7283], ["H", "2i", 0.33, 0.7238, 0.553], ["H", "2i", 0.3417, 0.5247, 0.9162], ["H", "2i", 0.4079, 0.361, 0.428], ["H", "2i", 0.4124, 0.9791, 0.1224], ["H", "2i", 0.4243, 0.3747, 0.9654], ["H", "2i", 0.437, 0.8575, 0.2376], ["H", "2i", 0.4586, 0.4121, 0.7973], ["O", "2i", 0.0476, 0.7771, 0.436], ["O", "2i", 0.2628, 0.61, 0.4562], ["N", "2i", 0.1357, 0.9522, 0.6174], ["N", "2i", 0.3767, 0.7792, 0.5918]]}}, "values": {"formation_energy_eV_per_atom": -0.205, "energy_above_hull_meV_per_atom": 120, "cohesive_energy_eV_per_atom": 4.88, "band_gap_eV": 3.41, "gap_is_direct": true, "least_direct_gap_eV": 3.41, "density_g_per_cm3": 1.32, "volume_Å3_per_atom": 8.77, "magnetic_order": "none", "covalent_groups_of_non_metals_per_formula_unit": {"C9H9O2": 1, "C6H9N2": 1}, "dimensions_of_bonding": 0, "is_polar": false, "nearest_neighbours_Å": {"H–N": 1.02, "C–H": 1.08, "C–O": 1.25, "C–N": 1.33, "C–C": 1.37}, "neighbours": {"C1, C3, C5, C7, C10 and C12": "1 H at 1.08 to 1.09 Å and 2 C at 1.37 to 1.41 Å (C–C–C 119 to 122°)", "C2, C8 and C15": "3 C at 1.38 to 1.50 Å", "C4": "2 H at 1.09 and 1.10 Å (106° apart) and 2 C at 1.50 and 1.53 Å (C–C–C 117°)", "C6": "2 O at 1.25 and 1.27 Å (124° apart) and 1 C at 1.53 Å", "C9": "2 N at 1.33 and 1.36 Å and 1 C at 1.41 Å", "C11 and C13": "3 H at 1.09 to 1.10 Å and 1 C at 1.50 Å", "C14": "1 H at 1.09 Å, 1 N at 1.35 Å and 1 C at 1.37 Å (N–C–C 121°)", "H1, H2, H5, H6, H7, H8, H9, H10, H11, H13, H14, H15, H16, H17 and H18": "1 C at 1.08 to 1.10 Å", "H3 and H4": "1 N at 1.02 to 1.03 Å, facing 1 O at 1.81 to 1.83 Å (N–H···O 154 to 175°)", "H12": "1 N at 1.06 Å, facing 1 O at 1.59 Å (N–H···O 171°)", "O1 and O2": "1 C at 1.25 to 1.27 Å", "N1": "2 H at 1.02 and 1.03 Å (118° apart) and 1 C at 1.33 Å", "N2": "1 H at 1.06 Å and 2 C at 1.35 and 1.36 Å (C–N–C 122°)"}, "lowest_mixture_of_other_formulas": [{"formula": "NH3·H2O", "space_group": "Pbca", "share_of_atoms": 0.378, "formation_energy_eV_per_atom": -0.675}, {"formula": "C", "share_of_atoms": 0.351}, {"formula": "CH4", "space_group": "I-43m", "share_of_atoms": 0.27, "formation_energy_eV_per_atom": -0.258, "structure_is_from": "the Materials Project"}], "energy_above_that_mixture_meV_per_atom": 120}, "measured": ["Measured at an unlisted temperature: a = 8.325 Å, b = 9.506 Å, c = 9.591 Å, α = 85.53°, β = 70.88° and γ = 78.86° (Sivakumar et al., IUCrData, 2016; COD 1543660). The relaxed volume is 7.7% smaller. In the measured cell, the relaxed fractional coordinates put every atom but H within 0.22 Å of its measured place, and every H within 0.50 Å. A measured place of H is often rough, above all where it was found with X-rays, which hardly see H and put it too near the atom that it is bonded to."], "notes_on_the_results": {"notes": ["DFT reaches this structure both by itself and after a learned potential has taken the relaxation's first steps. No distortion of lower symmetry was looked for, except any that an order of spins or orbitals brings, so the crystal may be unstable against one.", "Its volume ends 8% smaller than in the measured structure from which it began. The calculation leaves out thermal and zero-point expansion.", "The strongest bonds, judged by their lengths, form separate C₉H₉O₂ and C₆H₉N₂ groups, and the shortest contact between those is H–O at 1.59 Å. Between atoms other than H it is O–N at 2.65 Å.", "No moments survive from a start with parallel spins.", "The band gap is direct, at the zone-boundary point k = (0, 0, 0.5). The valence bands are as high at a point near k = (0.34, 0.29, −0.33), to within 0.01 eV. Here k is in the reciprocal axes of the conventional cell."]}, "run_times": {"relaxation_and_ground_state": ["The learned potential PET-MAD, first guess at the structure, which DFT may not use (74 atoms): 52 s on 4 vCPUs (AMD EPYC).", "r²SCAN+rVV10 single point, 2 runs (74 atoms, 18 k-points, spin-polarised): 9 to 31 s each on 16 vCPUs.", "r²SCAN+rVV10 relaxation, 4 runs (74 atoms): from 29 s (12 k-points, 13 steps) to 57 s (18 k-points, 13 steps) on 16 vCPUs (Intel Xeon), summing to 2.6 min.", "r²SCAN+rVV10 single point with band energies, 2 runs (74 atoms, 3×3×3 k-mesh): 21 s (bands at 31 k-points) and 38 s (bands at 70 k-points) on 16 vCPUs (Intel Xeon).", "Together these used 71 vCPU-minutes."]}}